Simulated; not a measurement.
{"property": "binding energies and charge levels of a defect pair", "host": "bixbyite In₂O₃", "formula": "In2O3", "space_group": "Ia-3", "defect": "F on a site of O next to an interstitial F", "symbol": "F_O–F_i", "method": "The defects' values and the gaps are calculated by DFT, and not measured. The main ones are the hybrid HSE06's, with PBE0's and r²SCAN's beside them where those were obtained. The program is the DFT code, a plane-wave PAW code, at 420 eV, with one mean-value k-point in each supercell. In every functional the cell is held at r²SCAN's lattice, and the host's sites and the distances between them are r²SCAN's. At each charge r²SCAN relaxed many starts in the small cell (sites, bonds made or broken, spins and random moves), and the best of those in the main cell. HSE06 then relaxed the best few at the charges that might be stable, with further starts where a carrier might settle on one atom. PBE0, whose gap is wider, relaxed HSE06's lowest states again. Charged cells have Kumagai and Oba's correction (Phys. Rev. B 89, 195205), by our own code, with the static permittivity. Band edges are the perfect crystal's in the same functional, a hybrid's from a coarse mesh plus r²SCAN's change to a fine one, and they aren't shifted to the measured gap. As a check of the size, r²SCAN's lowest structures were relaxed again in the large cell. There is no spin–orbit coupling, dispersion term or vibrational energy. Each run's spin is collinear and fixed. Open shells with no net spin were tried only on dangling bonds in a covalent crystal, or where some moments had turned over by themselves. Holes on separate anions were mostly tried only with parallel spins, so their net spin is undecided.", "known_error": "Against 60 measured levels of pairs, most of them in Si and none a deep one in an oxide, this method's HSE06 missed by 0.09 eV on average and by at most 0.42, so close levels or spins may be in the wrong order, and 14 of the 60 came out metastable or at or beyond a band's edge. Against 18 measured binding energies HSE06 missed by 0.21 eV on average and by at most 0.74, nearly always binding too strongly. Other functionals' values weren't checked against measurements. Levels in wide-gap oxides and nitrides are probably less sure, since they move with the share of exact exchange. The large cell moved about 95% of r²SCAN's levels and bindings by 0.09 eV or less, though it tends to move a layered host's further. Searching 61 defects again, with three times the random moves, found a lower state in HSE06 for 5 of them, by 0.2 to 0.5 eV, and at 7 of 183 stable charges.", "definitions": "The two parts are nearest neighbours of their kinds of site, and an interstitial lies beside its partner or on an atom beside it. A binding energy is the separate parts' energy less the pair's, so it's positive where they attract. At a fixed charge the parts share it in the cheapest way that their counted states allow, which may leave a hole (h⁺) or an electron (e⁻) to the crystal. At a given Fermi level each has its own stable charge, and electrons come and go at that level. A neutral defect is the lowest of its neutral state and its charged ones with their carriers given to the crystal, at the band's edge or self-trapped. Each charge has the lowest sites, shape and spin that were found for it, so a level may join states on unlike sites. Levels are thermodynamic. Stable charges, structures and unlabelled values are HSE06's. A level at or just beyond an edge is of a localised state, and may lie inside the real gap, above all where HSE06's is too narrow. Another functional's values are for the same charges, from its own valence band, and may lie outside its own gap. They're left out where no such state was obtained in it, or its lowest isn't counted. A state isn't counted if a carrier has over 30% of its weight spread on the far half of the atoms, so shallow, hydrogen-like levels are missing, and such a donor or acceptor shows as charged across the gap. Nor is one in which the host breaks down at an extreme charge, by joining its anions with more holes than the parts bring or by further atoms leaving their sites, though most that have a milder charge's shape do count, as do most pairs with v_O at +2. Such states weren't searched in full. A state's energy is its cell's less the perfect cell's, with its electrons exchanged at the valence band's top and no reservoir for its atoms. Its nearest atoms are in Å from its middle. An atom's moment is the spin in its share of the cell, which can be a neighbour's dangling bond's. A small v is a vacancy.", "notes_with_values_in_HSE06_unless_they_name_another_method": ["Some of these results are doubtful; see the notes after them."], "band_gap_eV": {"HSE06": 2.6, "PBE0": 3.3, "r2SCAN": 1.66}, "binding_energies": {"at_fixed_charge": [{"reaction": "F_O(+1) + F_i(0) → F_O–F_i(+1)", "binding_eV": {"HSE06": 0.2, "PBE0": 0.18}}, {"reaction": "F_O(+1) + F_i(-1) → F_O–F_i(0)", "binding_eV": {"HSE06": 0.87, "PBE0": 0.87, "r2SCAN": 0.87, "r2SCAN_in_the_large_cell": 0.88}}], "by_fermi_level_in_HSE06": [{"fermi_level": "the host's own trapped hole's", "reaction": "F_O(+1) + F_i(+1) + e⁻ → F_O–F_i(+1)", "binding_eV": {"HSE06": 0.07}}, {"fermi_level": "mid-gap", "reaction": "F_O(+1) + F_i(-1) → F_O–F_i(0)", "binding_eV": {"HSE06": 0.87}}, {"fermi_level": "the conduction band's bottom", "reaction": "F_O(+1) + F_i(-1) → F_O–F_i(0)", "binding_eV": {"HSE06": 0.87}}], "between_neutral_defects_in_HSE06": {"binding_eV": {"HSE06": 2.48}, "with_their_carriers_in_the_crystal": ["F_O(+1)"]}}, "stable_charges_in_HSE06": [1, 0], "charge_transition_levels": [{"transition": "(+1/0)", "above_valence_band_eV": {"HSE06": 0.32, "PBE0": 0.69}, "below_conduction_band_in_HSE06_eV": 2.29}], "parts_alone": {"F_O": {"stable_charges_in_HSE06": [1], "charge_transition_levels": []}, "F_i": {"stable_charges_in_HSE06": [1, 0, -1], "charge_transition_levels": [{"transition": "(+1/0)", "above_valence_band_eV": {"HSE06": 0.24, "PBE0": 0.61}, "below_conduction_band_in_HSE06_eV": 2.36}, {"transition": "(0/-1)", "above_valence_band_eV": {"HSE06": 0.99, "PBE0": 1.37, "r2SCAN": 0.29, "r2SCAN_in_the_large_cell": 0.3}, "below_conduction_band_in_HSE06_eV": 1.61}]}}, "states": [{"method": "HSE06", "charge": 1, "stable_for_fermi_levels_eV": [0.0, 0.32], "net_spin_μB": 1, "structure": "One F lies between the sites, with 3 In at 2.16 to 2.31 Å, 4 O at 2.40 to 2.79 Å and 1 F at 2.42 Å. One F lies 0.47 Å from a 4-fold site of O, with 3 In at 2.12 to 2.29 Å, 1 F at 2.42 Å and 2 O at 2.66 to 2.71 Å. Those two atoms are 2.42 Å apart. Its largest moments, in μB, are 0.49 on O and 0.38 on O.", "energy_eV": {"HSE06": -1049.743}, "of_which_Kumagai_Oba_correction_eV": 0.174, "nearest_atoms": ["F 0.59 1.05 -0.08", "F -0.59 -1.05 0.08", "In -1.23 -2.34 1.64", "In 1.45 0.05 1.63", "In -1.16 0.47 -1.42", "In 1.01 -2.25 -1.04", "In 1.65 2.87 -1.03", "O 2.81 1.54 0.66", "O 0.15 2.03 -2.32", "O 0.22 -3.54 0.56", "O 0.30 1.55 2.56", "O 0.23 -0.82 -2.50", "O -2.17 1.44 0.17", "O 0.16 3.87 0.10", "O 0.18 -1.22 2.85", "O 2.41 -1.20 0.15", "O -2.56 -3.20 0.13", "O -2.53 -1.20 -2.13", "In -1.15 2.85 1.50", "O 5.18 1.90 0.13"]}, {"method": "HSE06", "charge": 0, "stable_for_fermi_levels_eV": [0.32, 2.6], "net_spin_μB": 0, "structure": "One F lies between the sites, with 3 In at 2.16 to 2.37 Å, 1 F at 2.39 Å and 4 O at 2.45 to 2.70 Å. One F lies 0.60 Å from a 4-fold site of O, with 3 In at 2.10 to 2.27 Å, 1 F at 2.39 Å and 2 O at 2.63 to 2.70 Å. Those two atoms are 2.39 Å apart.", "energy_eV": {"HSE06": -1049.426}, "of_which_Kumagai_Oba_correction_eV": 0, "nearest_atoms": ["F 0.54 1.06 -0.03", "F -0.54 -1.06 0.03", "In -1.10 -2.27 1.67", "In 1.59 0.19 1.63", "In -1.06 0.53 -1.40", "In 1.14 -2.17 -1.01", "In 1.79 2.87 -0.93", "O 2.82 1.63 0.69", "O 0.29 2.10 -2.28", "O 0.36 -3.47 0.59", "O -2.08 1.51 0.19", "O 0.36 -0.75 -2.49", "O 0.38 1.63 2.61", "O -2.43 -3.14 0.16", "O -2.42 -1.14 -2.12", "O 0.28 3.93 0.13", "In -1.03 2.91 1.53", "O 0.31 -1.14 2.86", "O 2.55 -1.13 0.18"], "next_state_found": {"method": "HSE06", "higher_by_eV": {"HSE06": 0.38}, "net_spin_μB": 0, "structure": "One F lies 0.36 Å from a 4-fold site of O, with 4 In at 2.16 to 2.57 Å, 1 F at 2.41 Å and 3 O at 2.62 to 2.79 Å. One F lies between the sites, with 4 In at 2.23 to 2.40 Å, 1 F at 2.41 Å and 5 O at 2.47 to 2.61 Å. Those two atoms are 2.41 Å apart."}}], "search": {"charges_tried": [-2, -1, 0, 1, 2], "r2SCAN_relaxations_in_the_small_cell": 340, "r2SCAN_relaxations_in_the_main_cell": 16, "HSE06_relaxations": 11}, "host_crystal": {"lattice": "relaxed in r²SCAN", "primitive_cell_Å": ["5.0785 5.0785 5.0785", "5.0785 -5.0785 -5.0785", "-5.0785 5.0785 -5.0785"], "atoms_Å": ["In 0.0000 0.0000 0.0000", "In 0.0000 5.0785 0.0000", "In 0.0000 0.0000 -5.0785", "In 5.0785 0.0000 0.0000", "In -2.1945 5.0785 -2.5393", "In 7.2731 0.0000 -2.5393", "In 2.1945 0.0000 -2.5393", "In 2.8840 5.0785 -2.5393", "In 2.5393 2.8840 0.0000", "In 2.5393 2.1945 -5.0785", "In 7.6178 2.1945 0.0000", "In -2.5393 2.8840 -5.0785", "In 0.0000 2.5393 -7.2731", "In 5.0785 2.5393 2.1945", "In 5.0785 2.5393 -2.8840", "In 0.0000 2.5393 -2.1945", "O 0.9685 1.4232 -3.7361", "O 4.1100 3.6553 -1.3424", "O -0.9685 3.6553 -3.7361", "O 6.0471 1.4232 -1.3424", "O 0.9685 8.7339 -1.3424", "O 4.1100 -3.6553 -3.7361", "O -0.9685 6.5017 -1.3424", "O 6.0471 -1.4232 -3.7361", "O 1.3424 6.0471 -3.6553", "O 3.7361 -0.9685 -1.4232", "O 1.3424 4.1100 -1.4232", "O 3.7361 0.9685 -3.6553", "O 3.7361 6.0471 3.6553", "O 1.3424 -0.9685 -8.7339", "O 3.7361 4.1100 1.4232", "O 1.3424 0.9685 -6.5017", "O 1.4232 6.4210 0.9685", "O 3.6553 -1.3424 -6.0471", "O 3.6553 6.4210 -0.9685", "O 1.4232 -1.3424 -4.1100", "O 3.6553 3.7361 -4.1100", "O 1.4232 1.3424 -0.9685", "O 1.4232 3.7361 -6.0471", "O 3.6553 1.3424 0.9685"], "static_permittivity_in_r2SCAN_xx_yy_zz": [10.5, 10.5, 10.5], "supercells": {"small": {"atoms": 80, "nearest_image_Å": 10.2}, "main": {"atoms": 160, "nearest_image_Å": 14.4, "matrix": [[-1, 1, 0], [-1, -1, -2], [-1, -2, -1]], "k_point": [-0.02, 0.52, -0.25]}, "large": {"atoms": 320, "nearest_image_Å": 17.6}}}, "notes_on_the_results": {"notes_with_values_in_HSE06_unless_they_name_another_method": ["F_i(+1) is metastable: in r²SCAN the same atoms are 1.06 eV lower as another defect, which isn't counted and wasn't itself searched. There: One O lies between the sites, with 1 O at 1.49 Å and 2 In at 2.11 to 2.16 Å. One F lies on a 4-fold site of O, with 4 In at 2.28 to 2.37 Å and 6 O at 2.54 to 2.93 Å. Those two atoms are 2.54 Å apart. Of the host's other atoms, these have drawn apart: O–In from 2.21 to 2.96 Å.", "In r²SCAN, at some Fermi levels, the atoms of F_i are lower as another defect of charge +1, which isn't counted. There: One O lies between the sites, with 1 O at 1.49 Å and 2 In at 2.11 to 2.16 Å. One F lies on a 4-fold site of O, with 4 In at 2.28 to 2.37 Å and 6 O at 2.54 to 2.93 Å. Those two atoms are 2.54 Å apart. Of the host's other atoms, these have drawn apart: O–In from 2.21 to 2.96 Å.", "In HSE06 the host traps a hole by itself, 0.11 eV from the band's edge, so a further one that a defect holds no more than 0.05 eV deeper isn't counted."]}, "run_times": ["search of many r²SCAN relaxations, four at a time, in the small cell, 9 runs (80 to 81 atoms): 469 to 3,127 s each on 16 vCPUs (AMD EPYC).", "r²SCAN relaxation, in the main cell, 17 runs: 64 to 562 s each on 8 vCPUs (AMD EPYC).", "HSE06 band edges, in the primitive cell (40 atoms): 15 s on 32 vCPUs (AMD EPYC).", "r²SCAN band edges, in the primitive cell, 2 runs (40 atoms): 7 to 12 s each on 32 vCPUs (AMD EPYC).", "HSE06 relaxation, in the main cell, 12 runs: 6 to 44 s each on one H100.", "r²SCAN relaxation, in the large cell: 54 s on 32 vCPUs (AMD EPYC).", "r²SCAN relaxation, in the large cell, 3 runs: 6 to 13 s each on one H100.", "PBE0 relaxation, in the main cell, 4 runs: 6 to 20 s each on one H100.", "PBE0 band edges, in the primitive cell (40 atoms): 12 s on 32 vCPUs (AMD EPYC)."]}